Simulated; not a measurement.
{"formula": "BaAu10In", "space_group": "Pmmm", "property": "plasma frequency and Fermi velocity", "method": {"name": "r²SCAN", "program": "The DFT code and BoltzTraP2 26.3.1", "known_error": "In our tests on 28 metals, its plasma frequencies missed the measured ones by 13% in the median and were mostly too high, most of all in the magnets Fe and FeSn, at 1.7 and 2.6 times the measured."}, "notes": ["BoltzTraP2 interpolated the bands from 2436 irreducible k-points. The sums over the Fermi surface are at 300 K, without spin–orbit coupling. The plasma frequency is Drude's, unscreened. All electrons are taken to have one mean free path λ, which isn't calculated. Correlations that make electrons heavier are left out."], "values": {"plasma_frequency_eV": 4.5, "rms_fermi_velocity_1e5_m_per_s": 6.9, "resistivity_times_mean_free_path_1e-16_ohm_m2": 18.0, "lowest_plasma_frequency_eV": 3.92, "highest_plasma_frequency_eV": 5.11, "resistivity_times_mean_free_path_along_best_axis_1e-16_ohm_m2": 15.6, "resistivity_times_mean_free_path_along_worst_axis_1e-16_ohm_m2": 21.5}, "structure": {"cell": {"a": 4.689, "b": 5.631, "c": 9.727}, "sites": [["Ba", "1a", 0, 0, 0], ["Au", "1d", 0.5, 0, 0.5], ["Au", "1f", 0.5, 0.5, 0], ["Au", "2q", 0, 0, 0.3459], ["Au", "2r", 0, 0.5, 0.2031], ["Au", "4v", 0.5, 0.2442, 0.2447], ["In", "1g", 0, 0.5, 0.5]], "relaxed_in": "r²SCAN", "starting_structure": "a calculated one from the Alexandria database"}, "ground_state": {"method": "r²SCAN", "program": "dft", "energy_above_hull_meV_per_atom": 38, "magnetic_order": "none"}, "notes_on_the_results": {"notes": ["The plasma frequency is 5.11 eV along a, 4.39 along b and 3.92 along c, with a root mean square of 4.50. On their own k-mesh, these sums have 0.35 states per eV and atom at the Fermi level.", "The resistivity times λ is 15.6 × 10⁻¹⁶ Ω m² along a, 18.0 along b and 21.5 along c, with a harmonic mean of 18.0."]}, "run_times": {"this_property": ["r²SCAN single point with band energies, 12 runs (12 atoms, 180 k-points): from 15 s (bands at 60 k-points) to 94 s (bands at 812 k-points) on 16 vCPUs, summing to 7.7 min.", "BoltzTraP2, band interpolation and Boltzmann transport, 5 runs (12 atoms, 6 bands): from 6 s (60 irreducible k-points) to 44 s (2,436 irreducible k-points) on 4 vCPUs (AMD EPYC), summing to 79 s.", "Together these used 2.1 vCPU-hours."]}}